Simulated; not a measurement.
{"material": "amorphous Ge₄₀Si₂₇Se₃₃", "nominal_atomic_percent": {"Ge": 40.0, "Se": 33.0, "Si": 27.0}, "how_its_cells_were_made": "A learned potential (a NEP) cooled 6 melts of about 100 atoms (starting temperature 1200 K) at 0.7 K/ps, under 0.3 GPa, and another, PET-MAD, annealed them. VASP, in r²SCAN+rVV10 without spin, then relaxed each glass's atoms and volume at 0 K. The melts were cooled under a load, which was chosen to bring six trial glasses near their measured densities. So fast a quench leaves more disorder than a real glass has, and the composition may really crystallise or unmix.", "cell": "Number 3 of 6. One cell's values scatter about the glass's.", "atoms_in_the_cell": {"Ge": 40, "Se": 33, "Si": 27}, "structure": {"method": "A learned potential's quench, last relaxed in r²SCAN+rVV10 by our DFT code.", "cubic_cell_side_angstrom": 13.454, "positions_angstrom": {"Ge": [[9.25, 7.12, 4.47], [2.72, 8.88, 7.46], [4.25, 2.89, 7.44], [11.58, 2.94, 8.9], [0.5, 3.44, 11.55], [6.73, 12.62, 6.57], [0.39, 6.03, 6.38], [5.54, 3.15, 11.13], [8.27, 12.14, 4.59], [7.39, 11.85, 11.99], [12.74, 1.13, 4.95], [9.33, 9.17, 12.6], [12.81, 1.92, 13.04], [6.94, 7.77, 4.68], [9.13, 3.63, 9.33], [8.9, 0.72, 3.43], [8.15, 5.08, 7.6], [2.58, 6.4, 7.57], [8.29, 0.62, 11.47], [5.81, 12.71, 1.86], [3.3, 6.84, 3.5], [6.66, 5.3, 11.72], [3.88, 13.34, 11.82], [3.53, 3.59, 9.74], [12.38, 12.05, 5.49], [4.04, 12.71, 3.61], [10.12, 12.95, 0.5], [5.95, 1.1, 8.12], [1.68, 7.11, 11.66], [2.48, 10.89, 2.94], [8.99, 1.72, 0.07], [11.71, 4.66, 6.83], [6.16, 6.52, 7.94], [5.38, 5.84, 4.5], [9.46, 5.19, 2.86], [7.32, 2.07, 9.83], [6.4, 8.75, 6.81], [5.3, 6.79, 10.23], [5.24, 11.78, 13.11], [7.54, 10.67, 7.87]], "Se": [[2.69, 12.81, 6.9], [11.66, 3.56, 0.94], [0.49, 10.26, 4.36], [1.22, 3.85, 3.2], [10.83, 7.49, 13.36], [10.65, 0.97, 6.61], [12.91, 10.15, 0.88], [13.36, 8.31, 10.65], [13.12, 11.46, 7.78], [10.46, 0.39, 10.34], [12.62, 8.07, 6.79], [6.01, 2.96, 2.37], [2.97, 9.82, 9.65], [8.13, 8.31, 10.72], [9.0, 5.06, 11.24], [11.04, 3.9, 4.46], [1.88, 2.0, 10.28], [1.13, 0.86, 0.91], [12.49, 4.82, 10.29], [0.1, 12.47, 11.19], [3.56, 4.94, 0.09], [4.77, 1.81, 12.92], [7.58, 3.27, 5.86], [9.93, 6.51, 6.83], [10.41, 9.13, 3.83], [3.16, 1.45, 3.91], [10.85, 10.46, 11.25], [7.31, 6.24, 0.44], [12.94, 6.81, 2.62], [9.87, 10.29, 7.58], [4.81, 12.91, 9.61], [11.04, 13.35, 2.65], [0.63, 2.2, 6.78]], "Si": [[2.69, 1.51, 6.16], [9.58, 2.25, 5.12], [4.55, 11.99, 5.84], [4.58, 5.23, 6.68], [8.63, 11.06, 0.49], [5.05, 9.16, 10.44], [7.18, 4.37, 3.69], [7.32, 1.17, 1.67], [1.34, 5.15, 13.01], [6.16, 9.06, 2.84], [4.37, 9.68, 5.99], [1.1, 5.98, 4.05], [2.73, 8.66, 13.23], [0.03, 4.84, 1.51], [3.95, 9.14, 3.75], [4.88, 9.43, 12.76], [0.64, 9.76, 6.7], [12.21, 9.07, 12.42], [7.07, 10.3, 10.18], [1.7, 12.72, 12.82], [11.7, 13.4, 12.22], [10.16, 10.86, 5.39], [3.03, 5.98, 9.92], [5.75, 7.86, 0.86], [7.37, 11.05, 2.56], [1.68, 10.61, 0.6], [3.61, 6.97, 1.18]]}}, "density": {"method": "The volume that VASP's r²SCAN+rVV10 gave after the learned potential's quench.", "known_error": "It was about 4% under the measured density in 32 chalcogenide glasses and films.", "g_per_cm3": 4.28}, "thermal_conductivity": {"method": "Calculated by the harmonic theory of Allen and Feldman, in r²SCAN+rVV10 without spin, by our plane-wave PAW DFT code. That relaxed the cell's atoms again at its volume, to 0.003 eV/Å, and found its force constants by perturbation theory, at 300 eV and Γ. They were interpolated to 4×4×4 wavevectors, with the long-ranged forces of the Born charges. A mode's diffusivity sums its couplings to the others by the heat flux, and we gave that sum's delta function a Gaussian's standard deviation of 0.58 meV, which is four spacings of the lower half of the modes. The modes have Bose–Einstein statistics, and the structure is frozen at every temperature. Anharmonicity, the long free paths of sound waves, any electrons' heat and a film's interfaces are left out.", "known_error": "It usually reads low, and it failed its check on changes. For about 35 chalcogenide glasses and films at room temperature, it gave a median of about 0.75 of the measured value, and 0.6 to 1.15 for eight in ten. Most bulk selenides read about 0.7, as did Ge₂Sb₂Te₅, the best-measured film, while one laboratory's films and two Te-rich glasses mostly read high. It followed the changes among bulk Ge–Ga–Se glasses, but among like tellurides it did worse than assuming none. Other temperatures are unchecked, and many such glasses soften or crystallise below 600 K.", "at_300_k_w_per_m_k": 0.254, "along_x_y_and_z_at_300_k_w_per_m_k": [0.265, 0.268, 0.23], "by_temperature_w_per_m_k": {"100 K": 0.211, "150 K": 0.235, "200 K": 0.246, "250 K": 0.251, "300 K": 0.254, "400 K": 0.258, "500 K": 0.259, "600 K": 0.26}}, "dielectric_response": {"method": "Perturbation theory in r²SCAN+rVV10 by our DFT code, on one shifted k-point, with the ions' part from the harmonic modes at Γ. One soft mode can dominate that part in a cell.", "known_error": "These weren't checked against measurements, and defect levels in a quenched cell's gap can inflate them. In 99 chalcogenide cells the electronic constant was a median 6% above that of a method in VASP, and the static one 9%. In this cell, the program warned that the k-points may be too few for this response.", "electronic_dielectric_constant": 11.7, "static_dielectric_constant": 14.7, "mean_born_charges_e": {"Ge": 0.83, "Se": -1.81, "Si": 0.97}}, "run_times": ["r²SCAN+rVV10 relaxation, perturbation theory with a field and Allen–Feldman sums in our DFT code (100 atoms): 672 s on 16 vCPUs (AMD EPYC)."]}